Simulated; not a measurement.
{"formula": "Fr2LiDyI6", "space_group": "Fm-3m", "property": "relaxed structure and formation energy", "method": {"name": "r²SCAN+rVV10", "program": "our DFT code", "known_error": "On compounds with a large volume per atom in our tests, it missed measured formation enthalpies by 0.06 eV per atom and volumes by 1.7% on average."}, "notes": ["DFT took every step of the relaxation. No distortion of lower symmetry was looked for, except any that an order of spins or orbitals brings, so the crystal may be unstable against one.", "The values with spin–orbit coupling rest on a further run, with no atom moved. All the others leave it out. In our tests on six compounds, our DFT code and VASP differed by 0.01 eV per atom on average in the coupling's effect on the formation energy.", "The hull is built from a list of measured and predicted phases of these elements, in the same method. Most of those were relaxed by a learned potential and then loosely by DFT, which in a few left the potential's cell as it was.", "Our list of phases has no other structure of this formula, so none was compared.", "Nearly all the compounds of Fr from which the hull is built are copies of like elements' compounds, so a missing competing phase is likelier than usual.", "Dy is calculated as trivalent, with its 4f electrons held in the core, so their moment and levels are left out. Its PAW file is pslibrary's, regenerated with an added f projector that was set by agreement with VASP.", "Holding 4f in the core leaves false steps in formation energy from one lanthanide to the next. The energy above the hull mostly cancels these steps. A frozen 4f shell overstates the lanthanides' contraction. In our r²SCAN tests against measured cells, insulators' volumes were typically 2% too large with Pr or Nd and 1 to 2% too small with Dy to Tm, against 0.5% too large with Y, La or Lu.", "Francium has no stable isotope, so this crystal is radioactive.", "The gap in r²SCAN+rVV10 is usually too narrow, but the 4f levels that are left out, above all Pr's and Tb's, can really lie inside a wide gap, and make the real one narrower still.", "With spin–orbit coupling a gap in r²SCAN+rVV10 is usually too narrow, so it needn't be nearer the real one than the gap without.", "Its values with spin–orbit coupling are our DFT code's without it, plus the changes that VASP finds in r²SCAN, since our DFT code can't add it with our PAW files that hold 4f electrons in the core."], "structure": {"cell": {"a": 11.89}, "sites": [["Fr", "8c", 0.25, 0.25, 0.25], ["Li", "4a", 0, 0, 0], ["Dy", "4b", 0.5, 0.5, 0.5], ["I", "24e", 0.2481, 0, 0]], "relaxed_in": "r²SCAN+rVV10", "before_relaxation": {"source": "a guess, made by putting other elements into another crystal's structure, with its cell estimated from like compounds, by learned potentials and a fit to DFT's volumes", "space_group": "Fm-3m", "cell": {"a": 12.092}, "sites": [["Fr", "8c", 0.25, 0.25, 0.25], ["Li", "4a", 0, 0, 0], ["Dy", "4b", 0.5, 0.5, 0.5], ["I", "24e", 0.2498, 0, 0]]}}, "values": {"formation_energy_eV_per_atom": -1.656, "energy_above_hull_meV_per_atom": 0, "band_gap_eV": 3.49, "gap_is_direct": true, "least_direct_gap_eV": 3.49, "density_g_per_cm3": 5.44, "volume_Å3_per_atom": 42.03, "magnetic_order_without_4f_moments": "none", "formation_energy_with_spin_orbit_eV_per_atom": -1.636, "band_gap_with_spin_orbit_eV": 3.23, "least_direct_gap_with_spin_orbit_eV": 3.23, "dimensions_of_bonding": 3, "is_polar": false, "nearest_neighbours_Å": {"Li–I": 2.95, "Dy–I": 3.0, "Fr–I": 4.2}, "neighbours": {"Fr": "12 I at 4.20 Å [FrI₁₂ cuboctahedron]", "Li": "6 I at 2.95 Å [LiI₆ octahedron]", "Dy": "6 I at 3.00 Å [DyI₆ octahedron]", "I": "1 Li at 2.95 Å, 1 Dy at 3.00 Å and 4 Fr at 4.20 Å"}, "lowest_mixture_of_other_formulas": [{"formula": "Fr3Dy2I9", "space_group": "P6_3/mmc", "share_of_atoms": 0.467, "formation_energy_eV_per_atom": -1.714, "structure_is_by_analogy": true}, {"formula": "Fr3DyI6", "space_group": "P4_2/m", "share_of_atoms": 0.333, "formation_energy_eV_per_atom": -1.737, "structure_is_by_analogy": true}, {"formula": "LiI", "space_group": "Fm-3m", "share_of_atoms": 0.2, "formation_energy_eV_per_atom": -1.365, "structure_is_from": "the Materials Project"}], "energy_above_that_mixture_meV_per_atom": -4}, "notes_on_the_results": {"notes": ["Through its 6 I, Li shares corners with 6 Dy. Through its 6 I, Dy shares corners with 6 Li. That count leaves out Fr.", "The formation energy is relative to bcc Fr (a calculated form, as the solid has never been made), bcc Li, hcp Dy (taken without spin, though weak 5d moments would lower that metal by about 20 meV per atom in r²SCAN with 4f frozen) and solid I₂.", "The relaxed crystal is itself among the listed phases, one built by analogy with a form of Cs₂LiYI₆.", "No moments survive from a start with parallel spins.", "The band gap is direct, at Γ.", "In VASP's r²SCAN, the gap with spin–orbit coupling is 3.27 eV, against 3.53 eV without it. Its band edges weren't searched for again with spin–orbit coupling, so its gap with that may be too wide."]}, "run_times": {"relaxation_and_ground_state": ["Our DFT code, r²SCAN+rVV10 single point (10 atoms, 3×3×3 k-mesh, spin-polarised): 32 s on 4 vCPUs (AMD EPYC).", "Our DFT code, r²SCAN+rVV10 relaxation (10 atoms, 3×3×3 k-mesh, 6 steps): 62 s on 4 vCPUs (AMD EPYC).", "Our DFT code, r²SCAN+rVV10 relaxation (10 atoms, 5×5×5 k-mesh, 2 steps): 18 s on 16 vCPUs (Intel Xeon).", "Our DFT code, r²SCAN+rVV10 single point with band energies, 2 runs (10 atoms, 3×3×3 k-mesh): 27 s (bands at 2 k-points) and 41 s (bands at 22 k-points) on 4 vCPUs (Intel Xeon)."]}}